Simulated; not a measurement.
{"formula": "K2Tl2S3", "space_group": "C2/m", "property": "effective masses", "method": {"name": "r²SCAN+rVV10 without spin–orbit coupling or phonons, as the bare bands' conductivity masses, averaged over each edge's carriers at 300 K", "program": "The DFT code and BoltzTraP2 26.3.1", "known_error": "In our tests against HSE06 with spin–orbit coupling, r²SCAN's mean masses were 8% off for the electrons of 12 semiconductors and 13% off for the holes of nine, which were mostly too light."}, "notes": ["A carrier's mass is the harmonic mean over directions.", "The distance to the next band is the least at one k-point, among the states within 0.1 eV of the edge.", "Coordinates of k are in the reciprocal axes of the conventional cell.", "The remaining notes are on the crystal's structure and ground state.", "Without spin–orbit coupling, a narrow gap in r²SCAN+rVV10 of a compound of Sb, Te, Hg or Tl can be too wide as well as too narrow."], "values": {"electron_mass_mₑ": 0.69, "electron_masses_by_direction_mₑ": {"at 15° from the normal to the ab plane": 0.44, "along b": 0.66, "at 15° from a": 1.8}, "electron_density_of_states_mass_mₑ": 1.2, "effective_density_of_conduction_states_at_300_K_per_cm3": 3.1e+19, "conduction_bottom_at": "near k = (0.32, 0, 0.11)", "distance_to_the_next_conduction_band_eV": 0.96, "hole_mass_mₑ": 0.93, "hole_masses_by_direction_mₑ": {"at 30° from the normal to the ab plane": 0.39, "along b": 1.8, "at 8° from [10−1]": 8.6}, "hole_density_of_states_mass_mₑ": 2.6, "effective_density_of_valence_states_at_300_K_per_cm3": 1.1e+20, "valence_top_at": "near k = (1, 0.2, 0)", "distance_to_the_next_valence_band_eV": 1.0}, "structure": {"cell": {"a": 15.083, "b": 4.276, "c": 7.423, "beta": 111}, "sites": [["K", "4i", 0.3866, 0, 0.1414], ["Tl", "4i", 0.156, 0, 0.3166], ["S", "2a", 0, 0, 0], ["S", "4i", 0.2268, 0, 0.7085]], "relaxed_in": "r²SCAN+rVV10", "starting_structure": "a calculated one from the Alexandria database"}, "ground_state": {"method": "r²SCAN+rVV10", "program": "dft", "energy_above_hull_meV_per_atom": 80, "magnetic_order": "none"}, "run_times": {"this_property": ["r²SCAN+rVV10 single point with band energies, 5 runs (7 atoms, 120 k-points): from 5 s (bands at 320 k-points) to 9 s (bands at 294 k-points) on 16 vCPUs, summing to 33 s.", "r²SCAN+rVV10 single point with band energies (7 atoms, 120 k-points, bands at 1 k-point): 8 s on 4 vCPUs (Intel Xeon).", "BoltzTraP2, band interpolation and Boltzmann transport (7 atoms, 2 bands, 586 irreducible k-points): 5 s on 4 vCPUs (Intel Xeon).", "Together these used 9.7 vCPU-minutes."]}}